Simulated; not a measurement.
{"formula": "La3InO6", "space_group": "Cmc2_1", "property": "point defect", "of": {"defect": "Sn on In's site"}, "method": {"name": "r²SCAN supercell at one k-point, searched from several starting structures in PBEsol, corrected for its size, and set against HSE06's band edges", "program": "VASP 6.6.1, with our DFT code for the band edges and the permittivity, and pydefect 0.10.1 for the correction", "known_error": "Twenty donors' levels were 0.15 eV from measured ones on average, but the seven deeper than 0.1 eV were 0.4 off and the worst 1.4; formation energies were 0.5 eV off for Schottky and Frenkel pairs, nearly all in halides, and a like calculation of neutral oxygen vacancies was 0.8 eV off."}, "notes": ["Charges from +1 to −1 were calculated, in a supercell of 60 atoms whose images lie 9.6 Å apart. There, at one mean-value k-point, away from Γ, VASP relaxed eleven defect structures with PBEsol, and then, with r²SCAN, the best at each charge that the defect held. A relaxation stops, often at its first step in the second functional, once it is predicted to gain under 4 meV more in the first or 8 meV in the second, and that gain is counted. One that runs out of steps may have up to 50 meV left. The size correction (after Kumagai and Oba) uses a static permittivity of 17.3 to 18.4 by axis.", "The remaining notes are on the crystal's structure and ground state.", "The gap in r²SCAN is typically 20 to 30% too narrow, by our tests."], "caution": "Some of these results are doubtful; see the notes after them.", "structure": {"cell": {"a": 9.466, "b": 11.902, "c": 5.842}, "sites": [["La", "4a", 0, 0.1034, 0], ["La", "8b", 0.1958, 0.3934, 0.0432], ["In", "4a", 0, 0.314, 0.5678], ["O", "4a", 0, 0.2823, 0.2256], ["O", "4a", 0, 0.4681, 0.734], ["O", "8b", 0.1594, 0.0135, 0.2732], ["O", "8b", 0.1595, 0.2365, 0.7569]], "relaxed_in": "r²SCAN", "starting_structure": "a calculated one from the Alexandria database"}, "values": {"host_band_gap_eV": 4.28, "stable_charges": null, "transition_levels": [{"charges": "+1/0", "above_valence_band_eV": null, "below_conduction_band_eV": null}, {"charges": "0/-1", "above_valence_band_eV": null, "below_conduction_band_eV": null}], "formation_energy_with_fermi_level_at_valence_band_top_eV": {"+1": -2.52, "0": null, "-1": 3.97}, "formation_energy_with_fermi_level_in_mid_gap_eV": -0.39, "growth_for_these_energies": {"favours_the_defect": "most", "chemical_potentials_from_elements_at_0_K_eV": {"Sn": 0.0, "In": -0.08}, "in_equilibrium_with": ["the phases into which the crystal would decompose, in its place", "elemental Sn", "solid La₂O₃ from the Materials Project", "solid LaInO₃ from the Materials Project", "solid La₂Sn₂O₇ from the Materials Project"]}, "unpaired_electrons": {"+1": 0, "0": 1, "-1": 0}}, "ground_state": {"method": "r²SCAN", "program": "our DFT code", "energy_above_hull_meV_per_atom": 29, "magnetic_order": "none"}, "notes_on_the_results": {"notes": ["Aligned by the mean electrostatic potential, HSE06's valence-band top lies 0.68 eV below r²SCAN's, and its conduction-band bottom 0.30 eV above r²SCAN's, whose gap is 3.30 eV with the supercell's settings. Unless it is said below, a deep level stays put while those edges move, so its depth changes by that edge's shift.", "At a charge of +1, it has 4 O at 1.98 Å, where In had 4 O at 2.03 to 2.09 Å. At a charge of −1, it has 3 O at 2.09 to 2.14 Å, where In had 4 O at 2.03 to 2.09 Å (of which 1 O is now 2.73 Å away), and lies 0.4 Å off the site, and one O atom has moved 0.8 Å away from the defect's site. At a charge of 0 the defect has the localised electron. 33% of its orbital is on one Sn, with 45% in all on three O nearby. The Sn's 4 bonds to O, of 1.98 Å, lengthen by between 0.06 and 0.15 Å. The Sn moves 0.23 Å relative to those neighbours.", "These energies put the crystal 29 meV per atom above its competing phases of other formulas, which is within the functional's error, so it is taken as level with them, which narrows the chemical potentials' range or fixes them.", "The following capture's numbers are only for information, and aren't settled, since the energy of one of its two charges isn't. At a charge of 0 the defect can capture a hole from the valence-band top, which frees 3.22 eV. The atoms then move, by 3.7 amu^½ Å in mass-weighted distance, and give 1.29 eV to phonons, so the emission peaks at 1.93 eV. Of that relaxation, 0.32 eV is the correction for the cell's size, mostly for the ions' polarisation beyond it. The motion and its forces are only those within the cell. By the forces that set off that motion, the phonons' mean energy is 51 meV, and so the Huang–Rhys factor is 25. That makes the band 0.60 eV wide at half its height in the cold, and 0.70 eV at 300 K. The two states' parabolas cross 0.72 eV up, which is the classical barrier to capture without light. Any error in HSE06's gap passes into these energies.", "At a charge of 0 the electron is loosely trapped. In our tests such ones came out up to 1.1 eV deeper than in HSE06, so that charge's energy and levels aren't settled.", "These numbers aren't settled, and are only for information. The charges that came out stable are +1, 0 and −1. With the Fermi level at the valence-band top, the formation energy came out at 0.70 eV at a charge of 0. A localised carrier's energy is from an orbital of the distorted cell without it, and moves with its band edge from r²SCAN to HSE06. Counted from the valence-band top, the runs put the level (+1/0) at 3.22 eV and the level (0/−1) at 3.27 eV.", "O₂ is taken as no richer than at 1000 K and 1 bar, and all else is at 0 K. With the Fermi level less than 2.52 eV above the valence-band top, or less than 0.31 eV below the conduction-band bottom, its energy is below zero, so it would form until it had pushed the Fermi level back.", "Only the nearest neighbours are listed, so longer bonds may be left out. HSE06 often makes so wide a gap too narrow, by a few tenths of an eV or, in the widest, by over 2 eV, so levels may lie further from one edge or both than is given, and one just inside the true gap may be missed. The edges' error also passes into the formation energies of charged states, and of those with a shallow or localised carrier."]}, "run_times": {"this_property": ["Our DFT code, r²SCAN single point (20 atoms, 32 k-points): 20 s on 4 vCPUs (Intel Xeon Platinum 8488C).", "Our DFT code, HSE06 single point with band energies (20 atoms, 16 k-points, bands at 2 k-points): 47 s on 16 vCPUs (AMD EPYC 9R45).", "Our DFT code, r²SCAN single point with band energies (20 atoms, 54 k-points, bands at 4 k-points): 64 s on 4 vCPUs (AMD EPYC 7R43).", "Our DFT code, r²SCAN DFPT Γ-point phonons, permittivity and Born charges with their ground state (20 atoms, 32 k-points, further k-points of its own for the field's response): 1.7 min on 16 vCPUs (AMD EPYC).", "pydefect, finite-size charge corrections, 16 runs: 2 to 5 s each on 4 vCPUs, summing to 51 s.", "Its runs, timed or not, include those on the perfect crystal, and any on an element, but not those behind its hull of competing phases."]}}